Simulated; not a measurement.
{"formula": "VRhIr2", "space_group": "Ama2", "property": "magnetic ground state among collinear orders", "method": {"name": "r²SCAN", "program": "dft", "known_error": "On metals of V to Ni other than oxides and halides in our tests, it told rightly whether a magnet has a net moment or is an antiferromagnet in 82 of 96, made strong magnets' net moments 14% too large on average, and gave moments to 13 of 22 that have no magnetic order. Its competing phases and elements may have used any of our builds. Put on one zero, their energies agreed within 0.13 meV per atom in nine of ten, but about one magnetic run in fifty ended in another state."}, "notes": ["The values leave out spin–orbit coupling."], "structure": {"cell": {"a": 4.312, "b": 9.385, "c": 5.399}, "sites": [["V", "4b", 0.25, 0.1676, 0], ["Rh", "4b", 0.25, 0.4171, 0.2517], ["Ir", "4b", 0.25, 0.1676, 0.5018], ["Ir", "4b", 0.25, 0.416, 0.7495]], "relaxed_in": "r²SCAN", "starting_structure": "a calculated one from the Open Quantum Materials Database"}, "values": {"magnetic_order": "none", "kind_of_order_is_decided_in_this_method": true, "net_moment_μB_per_formula_unit": 0.0}, "ground_state": {"method": "r²SCAN", "program": "dft", "energy_above_hull_meV_per_atom": 0}, "notes_on_the_results": {"notes": ["No lower state came from starting with parallel or opposed spins."]}}